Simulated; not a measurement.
{"reaction": "Si(NHEt)(OMe)3 → SiH(OMe)3 + HN=CHMe", "what": "β-Hydride elimination from NHEt in (ethylamino)trimethoxysilane, in the gas", "ligands": {"NHEt": "ethylamido", "OMe": "methoxo"}, "about": "Each species is calculated as one uncharged molecule in vacuum, in its lowest form found, whatever its form in a real solid, liquid or vapour. Molecules are chosen to fill series, and some have never been made.", "series": ["β-Hydride elimination from X in Si(OMe)3X, in the gas", "β-Hydride elimination from NHEt in Si(NHEt)Z3, in the gas"], "method": {"program": "The DFT code, in Gaussian basis sets, with all electrons and scalar relativity (X2C).", "structures": "Shapes, conformers and spins were searched with the learned potential OrbMol-v2. The lowest few of each spin were then relaxed in PBE0-D3(BJ), which also gave the harmonic vibrations. That used x2c-TZVPPall on C and H, and the energies' basis on other atoms.", "energies": "Single points on those structures, each with a search for lower electronic states, in x2c-TZVPPall (quadruple zeta from K on) with added diffuse functions, and with no counterpoise correction. Open shells are unrestricted, and so is a singlet where that lowers it. Each species has the spin that is lowest in ωB97M-V, which is the main method. ωB97M(2) is a double hybrid.", "CCSD(T)": "On restricted Hartree–Fock orbitals, in x2c-TZVPPall, plus MP2's change on going to x2c-QZVPPall with added diffuse functions. Hf to Hg instead have cc-pwCVTZ-PP and cc-pwCVQZ-PP, with core potentials. The valence is correlated, with any shells just under it, and the rest is frozen. It isn't extrapolated to a complete basis.", "thermal_terms": "An ideal gas at 1 bar, of rigid rotors with PBE0-D3(BJ)'s unscaled harmonic vibrations. The entropy of modes under about 100 cm⁻¹ is damped by Grimme's formula. Only one conformer counts, so entropies and free energies of floppy molecules are rough. All the methods share these terms, and the spin–orbit shift.", "charges_and_bond_orders": "Intrinsic charges and spin populations come from the DFT code's own form of intrinsic atomic orbitals, and bond orders are Wiberg–Mayer indices in similar orbitals.", "spin_orbit_coupling": "Only degenerate radicals' first-order lowering is counted, from their PBE0 orbitals, or for a free atom from the DFT code's built-in PBE atom."}, "check_against_measurements": "This kind of step is unchecked, as the check had no such case. On 16 measured enthalpies of reductive elimination (of H2, CH4, SiH4 or a halogen, mostly from groups 13 and 14), ωB97M-V is off by a mean of 11 kJ/mol (3.7%), and passes the marks that were set beforehand.", "check_of_the_search": "Of 139 random reactions that were searched again, with 2.5 times the effort and other random starts, 0 of 263 species and 2 of 32 saddles came out over 4 kJ/mol lower. The largest fall in a barrier was 41 kJ/mol (13%). The reaction enthalpies moved by a mean of 0.1 kJ/mol (0.04%). That leaves out 1 whose repeat hadn't ended.", "products_less_reactants": {"enthalpy_at_298_K_kJ_per_mol": {"ωB97M-V": 164.4, "PBE0-D3(BJ)": 171.1, "r²SCAN-D4": 165.4, "ωB97M(2)": 162.4, "CCSD(T)": 161.0}, "agreement": "The 5 values agree on its sign. They span 10 kJ/mol, or 6% of ωB97M-V's.", "its_parts_kJ_per_mol": {"ωB97M-V electronic energy": 180.2, "spin–orbit shift": 0.0, "PBE0-D3(BJ) zero-point energy": -17.0, "heating to 298 K": 1.2}, "PBE0-D3(BJ)_entropy_at_298_K_J_per_mol_K": 179, "ωB97M-V_Gibbs_energy_at_1_bar_kJ_per_mol": {"298 K": 111, "500 K": 73, "700 K": 36}, "D3(BJ)_dispersion's_part_of_PBE0's_value_kJ_per_mol": 14.2}, "barrier": {"path": "One step, in the reactant's spin, in which a hydrogen moves from the ligand's β carbon to the centre, through a four-membered ring. No other mechanism was searched, and one may be faster.", "search": "It's the lowest found in 40 tries with the learned potential OrbMol-v2, refined in PBE0-D3(BJ). Only the potential's own saddle, which lies close by, was followed downhill to both sides.", "check_against_measurements": "This reaction counts as unchecked, as the check had too few cases like it. A check on 9 measured activation energies (of β-hydride elimination from alkyls of B, Al and Ga, and of the decay of SiH4, Si2H6 and GeH4) missed its marks, as only 5 gave a saddle in PBE0. With ωB97M-V added for such saddles, 9 of the same cases give one, and ωB97M-V is off by a mean of 10 kJ/mol (6.3%), and most on Si2H6, whose saddle lies under its products. Its changes between like molecules are 83% off, and too few are clear for a verdict.", "from_the_separate_reactants_to_the_saddle_without_tunnelling": {"enthalpy_at_298_K_kJ_per_mol": {"ωB97M-V": 314.4, "PBE0-D3(BJ)": 307.0, "r²SCAN-D4": 296.7, "ωB97M(2)": 317.9, "CCSD(T)": 321.2}, "agreement": "The 5 values agree on its sign. They span 25 kJ/mol, or 8% of ωB97M-V's.", "its_parts_kJ_per_mol": {"ωB97M-V electronic energy": 330.0, "spin–orbit shift": 0.0, "PBE0-D3(BJ) zero-point energy": -13.1, "heating to 298 K": -2.5}, "PBE0-D3(BJ)_entropy_at_298_K_J_per_mol_K": -17, "ωB97M-V_Gibbs_energy_at_1_bar_kJ_per_mol": {"298 K": 319, "500 K": 321, "700 K": 322}, "D3(BJ)_dispersion's_part_of_PBE0's_value_kJ_per_mol": -2.1}, "saddle_in_PBE0-D3(BJ)": {"imaginary_wavenumber_cm⁻¹": 544, "breaking": [{"bond": "C–H", "length_Å": 1.926, "order": 0.17}, {"bond": "Si–N", "length_Å": 1.9, "order": 0.48}], "forming": [{"bond": "Si–H", "length_Å": 1.64, "order": 0.52}], "moving_hydrogen's_intrinsic_charge_e": -0.28, "centre's_intrinsic_charge_e": 1.57, "atoms_Å": "Si 0.000 0.000 0.000; C 1.339 -2.149 -2.730; C 1.404 -1.330 -1.502; N 0.876 -1.649 -0.348; H 0.554 -2.903 -2.684; H 1.174 -1.500 -3.591; H 2.307 -2.639 -2.879; H 2.121 -0.516 -1.498; H 0.298 0.244 -1.594; H 0.288 -2.472 -0.363; C -1.001 -1.304 2.166; O -0.250 -0.258 1.635; H -0.542 -2.283 1.963; H -2.023 -1.316 1.773; H -1.046 -1.189 3.252; C -2.173 -0.108 -1.683; O -1.602 -0.214 -0.412; H -3.216 0.195 -1.569; H -1.653 0.624 -2.308; H -2.157 -1.071 -2.208; C 1.421 1.846 1.432; O 1.009 1.295 0.198; H 1.946 1.110 2.045; H 2.093 2.677 1.212; H 0.571 2.217 2.008"}}, "rates": {"method": "Transition-state theory for this one path, with no tunnelling or recrossing. It's capped where the step or its reverse would outrun the collisions of hard spheres 5 Å across. It's the forward rate alone, in the high-pressure limit, so a small molecule at a reactor's pressure can be far slower, and a surface far faster. The rates aren't checked against measurements, and an error of 10 kJ/mol changes one 8-fold at 300 °C. The methods share their entropies, whose error can be tenfold too, and isn't in the spread.", "200 °C": {"log10_of_the_rate_per_s": {"ωB97M-V": -22.4, "PBE0-D3(BJ)": -21.6, "r²SCAN-D4": -20.5, "ωB97M(2)": -22.8, "CCSD(T)": -23.2}, "spread_across_methods_in_powers_of_ten": 2.7, "in_ωB97M-V": {"set_by": "the saddle", "ΔH_kJ_per_mol": 314, "log10_of_the_prefactor_of_exp(−ΔH/RT)_per_s": 12.2}}, "300 °C": {"log10_of_the_rate_per_s": {"ωB97M-V": -16.2, "PBE0-D3(BJ)": -15.5, "r²SCAN-D4": -14.6, "ωB97M(2)": -16.5, "CCSD(T)": -16.8}, "spread_across_methods_in_powers_of_ten": 2.2, "in_ωB97M-V": {"set_by": "the saddle", "ΔH_kJ_per_mol": 313, "log10_of_the_prefactor_of_exp(−ΔH/RT)_per_s": 12.3}}, "400 °C": {"log10_of_the_rate_per_s": {"ωB97M-V": -11.8, "PBE0-D3(BJ)": -11.3, "r²SCAN-D4": -10.5, "ωB97M(2)": -12.1, "CCSD(T)": -12.4}, "spread_across_methods_in_powers_of_ten": 1.9, "in_ωB97M-V": {"set_by": "the saddle", "ΔH_kJ_per_mol": 313, "log10_of_the_prefactor_of_exp(−ΔH/RT)_per_s": 12.4}}}, "species": [{"species": "Si(NHEt)(OMe)3", "name": "(ethylamino)trimethoxysilane", "formula": "C5H15NO3Si", "spin": "singlet", "starts_relaxed": {"by the learned potential": 40, "by DFT, until clearly higher": 3}, "in_PBE0-D3(BJ)": {"bonds_to_the_centre": [{"ligand": "NHEt", "count": 1, "distances_Å": {"Si–N": 1.695}, "bond_order": 0.86, "relaxed_force_constant_N_per_m": 455, "ligand's_intrinsic_charge_e": -0.36}, {"ligand": "OMe", "count": 3, "distances_Å": {"Si–O": 1.627}, "bond_order": 0.77, "relaxed_force_constant_N_per_m": 490, "ligand's_intrinsic_charge_e": -0.46}], "angles_degrees": {"N–Si–O": [107, 108, 117], "O–Si–O": [105, 106, 115]}, "centre's_charge_e": {"intrinsic": 1.75, "Bader": 3.24}, "dipole_moment_D": 1.06, "highest_filled_level_eV": -6.85, "orbital_gap_eV": 6.64, "zero_point_energy_kJ_per_mol": 557.5, "entropy_at_298_K_J_per_mol_K": 513, "strongest_harmonic_infrared_bands_[cm⁻¹,km/mol]": [[843, 127], [1150, 585], [1218, 288], [3019, 131], [3118, 127]], "atoms_Å": "Si 0.000 0.000 0.000; C -0.176 -2.764 -2.376; C 0.635 -2.481 -1.123; N 0.931 -1.077 -0.920; H 0.353 -2.421 -3.269; H -0.367 -3.834 -2.489; H -1.137 -2.246 -2.336; H 0.093 -2.836 -0.244; H 1.570 -3.051 -1.152; H 1.573 -0.691 -1.592; C -1.314 -0.359 2.316; O -0.295 -0.739 1.419; H -2.285 -0.316 1.818; H -1.107 0.620 2.759; H -1.355 -1.100 3.115; C -1.648 1.097 -1.804; O -1.468 0.402 -0.595; H -2.718 1.190 -1.992; H -1.211 2.099 -1.754; H -1.195 0.560 -2.645; C 2.096 1.514 0.722; O 0.826 1.405 0.123; H 2.074 1.183 1.765; H 2.845 0.919 0.190; H 2.399 2.561 0.694"}}, {"species": "SiH(OMe)3", "name": "trimethoxysilane", "formula": "C3H10O3Si", "spin": "singlet", "starts_relaxed": {"by the learned potential": 32, "by DFT, until clearly higher": 3}, "in_PBE0-D3(BJ)": {"bonds_to_the_centre": [{"ligand": "H", "count": 1, "distances_Å": {"Si–H": 1.477}, "bond_order": 0.85, "relaxed_force_constant_N_per_m": 290, "ligand's_intrinsic_charge_e": -0.2}, {"ligand": "OMe", "count": 2, "distances_Å": {"Si–O": 1.624}, "bond_order": 0.8, "relaxed_force_constant_N_per_m": 497, "ligand's_intrinsic_charge_e": -0.45}, {"ligand": "OMe", "count": 1, "distances_Å": {"Si–O": 1.636}, "bond_order": 0.75, "relaxed_force_constant_N_per_m": 469, "ligand's_intrinsic_charge_e": -0.47}], "angles_degrees": {"H–Si–O": [106, 110, 114], "O–Si–O": [106, 108, 113]}, "centre's_charge_e": {"intrinsic": 1.57, "Bader": 3.15}, "dipole_moment_D": 1.27, "highest_filled_level_eV": -8.22, "orbital_gap_eV": 8.08, "zero_point_energy_kJ_per_mol": 360.3, "entropy_at_298_K_J_per_mol_K": 430, "strongest_harmonic_infrared_bands_[cm⁻¹,km/mol]": [[875, 225], [897, 215], [1148, 541], [1218, 302], [3023, 134]], "atoms_Å": "Si 0.000 0.000 0.000; H 0.276 -0.875 -1.157; C 1.457 1.952 1.131; O 1.268 1.010 0.096; H 0.607 2.637 1.208; H 2.352 2.531 0.902; H 1.593 1.454 2.094; C -1.751 1.474 -1.395; O -1.428 0.768 -0.219; H -1.520 0.891 -2.294; H -1.207 2.421 -1.449; H -2.820 1.685 -1.387; C -1.235 -1.589 1.790; O -0.129 -0.802 1.408; H -1.082 -1.913 2.819; H -1.325 -2.478 1.158; H -2.165 -1.020 1.731"}}, {"species": "HN=CHMe", "name": "ethanimine", "formula": "C2H5N", "smiles": "CC=N", "spin": "singlet"}], "run_times": ["search over shapes, conformers and spins, with the learned potential OrbMol-v2, 3 runs (8 to 25 atoms): 26 to 135 s each on 4 vCPUs (AMD EPYC).", "PBE0-D3(BJ) relaxations and vibrations, in the DFT code, 2 runs (17 to 25 atoms): 52 to 249 s each on 8 vCPUs (AMD EPYC).", "single points in four functionals, with PBE0's charges and bond orders, in the DFT code, 3 runs (17 to 25 atoms): 43 to 186 s each on 8 vCPUs (AMD EPYC, Intel Xeon).", "PBE0-D3(BJ) relaxations and vibrations, in the DFT code (8 atoms): 80 s on 4 vCPUs (AMD EPYC).", "single points in four functionals, with PBE0's charges and bond orders, in the DFT code (8 atoms): 29 s on 4 vCPUs (AMD EPYC).", "CCSD(T) in a triple-zeta basis, and MP2 in a quadruple-zeta one, in the DFT code, 2 runs (25 atoms): 27 to 31 s each on one H200.", "CCSD(T) in a triple-zeta basis, and MP2 in a quadruple-zeta one, in the DFT code (17 atoms): 108 s on 16 vCPUs (AMD EPYC).", "CCSD(T) in a triple-zeta basis, and MP2 in a quadruple-zeta one, in the DFT code (8 atoms): 14 s on 8 vCPUs (AMD EPYC).", "search for the saddle point, with the learned potential OrbMol-v2 (25 atoms): 917 s on 4 vCPUs (AMD EPYC).", "PBE0-D3(BJ) saddle search and vibrations, in the DFT code (25 atoms): 157 s on 8 vCPUs (AMD EPYC)."]}